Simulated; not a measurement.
{"formula": "Nb7B6C3", "space_group": "Cmmm", "property": "surface energy and work function", "of": {"face": "(0 0 1)", "terminations": ["Nb2B6C, with Nb5C2 at 1.62 Å beneath it as cut", "Nb5C2, with Nb2B6C at 1.62 Å beneath it as cut"]}, "method": {"name": "r²SCAN on a slab", "program": "dft", "known_error": "In our r²SCAN tests, work functions were 0.2 eV too low on average and up to 0.7 (37 faces of 16 crystals), and five elements' mean surface energies within 21% of measurement; compounds' are untested."}, "notes": ["The surface stress is rough: in our test on one face of a metal, it went from 0.8 to 1.9 N/m with the mesh and the thickness.", "The cut breaks 34.6 Nb–B (2.35 to 2.50 Å), 28.9 Nb–Nb (3.07 to 3.25 Å) and 11.5 Nb–C (2.26 Å) bonds per nm², for the two new faces together.", "The slab's two sides differ, so its energy and stress are their means, and any pair of numbers is in the order of the terminations.", "The slab is bare and stoichiometric. A learned potential (PET-OMat) chose its cut and starting positions, from which r²SCAN relaxed it, with its middle held. A reconstruction may have been missed, and no other thickness was tried."], "values": {"mean_surface_energy_J_per_m2": 3.49, "work_function_eV": [4.4, 4.23], "mean_tensile_surface_stress_averaged_over_directions_N_per_m": 1.5, "outer_atoms_move_out_from_slab_middle_A": [{"Nb": -0.2, "B": {"least": -0.09, "greatest": 0.05}, "C": -0.1}, {"Nb": {"least": -0.26, "greatest": 0.02}, "C": -0.08}]}, "structure": {"cell": {"a": 3.136, "b": 33.155, "c": 3.246}, "sites": [["Nb", "2a", 0, 0, 0], ["Nb", "4i", 0, 0.1306, 0], ["Nb", "4i", 0, 0.2905, 0], ["Nb", "4j", 0, 0.4323, 0.5], ["B", "4j", 0, 0.1817, 0.5], ["B", "4j", 0, 0.2365, 0.5], ["B", "4j", 0, 0.3477, 0.5], ["C", "2c", 0.5, 0, 0.5], ["C", "4i", 0, 0.066, 0]], "relaxed_in": "r²SCAN", "starting_structure": "a measured one from the Crystallography Open Database", "slab": {"atoms": 64, "thickness_A": 13.0, "surface_cell": {"a": 3.14, "b": 16.65, "gamma": 95.4}}}, "ground_state": {"method": "r²SCAN", "program": "dft", "energy_above_hull_meV_per_atom": 0, "magnetic_order": "none"}, "run_times": {"this_property": ["The learned potential PET-OMat, first guess at the structure, which DFT may not use (16 atoms): 9 s on 4 vCPUs (AMD EPYC).", "The learned potential PET-OMat, screening and relaxations of candidate slabs, 4 runs: from 28 s (at most 112 atoms, 1 face) to 95 s (at most 112 atoms, 13 faces) on 16 vCPUs (Intel Xeon), summing to 3.8 min.", "r²SCAN relaxation in a fixed cell, 4 runs (cell with vacuum): from 23 s (16 atoms, 144 k-points, 7 steps) to 3.2 min (64 atoms, 36 k-points, 7 steps) on 16 vCPUs (AMD EPYC), summing to 7.6 min.", "r²SCAN single point, 7 runs: from 19 s (16 atoms, 306 k-points, cell with vacuum) to 3.4 min (64 atoms, 72 k-points, cell with vacuum) on 16 vCPUs (AMD EPYC), summing to 10 min.", "Together these used 5.7 vCPU-hours.", "These runs were for 4 cuts of its faces together."]}}